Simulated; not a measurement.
{"material": "A free film of polar orthorhombic (Pca2₁) Hf0.5Zr0.5O2 with (001) faces, 6 layers of cations thick, at its crystal's own lattice, with 1 × (NH2⁻ added on the polarisation's positive face and H⁺ added on its negative one) in the cell", "series": ["A free film of polar orthorhombic (Pca2₁) Hf0.5Zr0.5O2 with (001) faces, 6 layers of cations thick, at its crystal's own lattice. What changes is what cancels the polarisation's bound charge.", "A free film of a compound in the phase polar orthorhombic (Pca2₁) with (001) faces, 6 layers of cations thick, at its crystal's own lattice, with 1 × (NH2⁻ added on the polarisation's positive face and H⁺ added on its negative one) in the cell. What changes is the compound."], "method": "Plane-wave PAW DFT in VASP 6.6.1, with static nuclei and a 600 eV cutoff, on a neutral periodic film of Zr6Hf6O24H3N with 14 Å of vacuum and a dipole correction. It was cut from the crystal's r²SCAN+rVV10 structure (indexed on a cell of 5.249, 5.038 and 5.061 Å at 90.0°, 90.0° and 90.0°), with a face of 5.038 × 5.249 Å at 90.0°. Hf and Zr fill alternate planes, which cross the film. Energies are on a 2×2 k-mesh that is shifted off Γ. Levels are on a 2×2 one with Γ, which can miss a band's edge, and so are HSE06's energies, as differences from r²SCAN+rVV10's. One-shot HSE06 is HSE06's energy and levels on r²SCAN+rVV10's orbitals, without self-consistency. There is no vibrational energy, substrate or electrode. The learned potential PET-MAD, with an electrostatic term of ours, relaxed 822 arrangements of a face on 1 cut of the crystal, with the inside held, and then 31 whole films. It also relaxed 6 starts made from the forms that like films take at another thickness or strain, in a smaller cell or in a like compound, or from its own with Hf and Zr exchanged. With steps from PET-MAD, r²SCAN+rVV10 relaxed 3 structures, and this is the lowest that keeps the phase. The others ended +0.00 and +0.02 eV from it. No larger cell was searched, and no other phase unless this film or a like one fell into it. Every atom was free, with no symmetry. The other functionals' values are single points on that structure and on its crystal's. By our own marks, a film keeps its phase if at most a twentieth of its middle layers' bonds break, as few are new, and as vectors they lie within 0.35 Å of the crystal's on average. A bond that moves by over 1.2 Å counts as broken.", "known_errors": ["We have no measured energy for this sort of ending.", "The crystals' ionisation energies in HSE06, one-shot or self-consistent, against 9 from photoemission on oxides and GaN: 7% off on average (our mark is 10%), and 3 are too large in size; the changes between them are 71% off (mark 50%), and 24 of 27 go the right way. This missed our marks.", "A search with twice the effort, from another seed, found a lower form, by over 0.02 J/m², in 3 of 34 films with an ending or moved ions that keep their phase. The largest gain was 0.09 J/m², or 8% of their mean surface energy.", "The records give the forms so found, but a film with no such start may have missed as much.", "With hydrogen on the faces, the levels depend on which of several nearly tied arrangements is lowest. In 33 of our first 94 watered films with several forms, those within 0.1 eV of each other differed by over 0.5 eV in the vacuum's step, and by up to 1.9 eV, or 30% of an ionisation energy.", "In PBEsol, Quantum ESPRESSO's energies for each area differ from VASP's by 1.1% on average, in 82 of our bare films.", "On average over the 306 of our bare Hf0.5Zr0.5O2 films that had both, one-shot HSE06 differs from self-consistent HSE06 by 0.2% in the energy for each area, +0.05 eV (+0.6%) in the ionisation energy and +0.13 eV (+2.4%) in the gap."], "doubts": ["Some of these results are doubtful; see the notes after them."], "thickness_at_the_crystal's_density_nm": 1.52, "r²SCAN+rVV10_phase": "Of the 42 bonds that its middle has as cut, it has broken 0, and it has made 0 new. As vectors they lie 0.06 Å from the crystal's. The coordination there is 6.8. So it keeps its phase.", "energies": {"about": "The film's energy over that of its crystal and the gases, for the area of its two faces, so it's their mean. The cell takes up 1 NH3, as free molecules at 0 K.", "surface_energy_J_per_m2": {"r²SCAN+rVV10": 1.642, "r²SCAN": 1.459, "PBEsol": 1.363, "LDA": 1.475, "one-shot HSE06": 1.372, "HSE06": 1.369, "spread_as_percent_of_the_main_value": 17}, "the_compound's_usual_phase": "monoclinic (P2₁/c)", "the_film's_energy_over_that_phase's_crystal_and_the_gases_meV_per_cation": {"r²SCAN+rVV10": 491.1, "r²SCAN": 456.8, "PBEsol": 430.8, "LDA": 449.7, "one-shot HSE06": 444.3, "HSE06": 443.8}, "its_own_crystal's_part_of_that_meV_per_cation": {"r²SCAN+rVV10": 39.3, "r²SCAN": 55.3, "PBEsol": 55.8, "LDA": 43.9, "one-shot HSE06": 66.7, "HSE06": 67.1}, "energy_of_the_change_from_the_bare_film_eV": {"for": "each pair of charges", "r²SCAN+rVV10": -0.452, "r²SCAN": -0.046, "PBEsol": -0.169, "LDA": -0.845, "one-shot HSE06": 0.2, "HSE06": 0.199, "methods_agree_on_the_sign": "no"}}, "r²SCAN+rVV10_stress": {"about": "The film's stress beyond its crystal's, as the mean of its two faces. It's positive where a face would shrink, and x is along the cell's first axis.", "surface_stress_N_per_m": {"xx": 1.76, "yy": -0.76, "xy": 1.53}}, "r²SCAN+rVV10_polarisation": {"the_crystal's_bound_charge_by_formal_charges": "0.91 e on each face of the cell (55 μC/cm²), positive on the bottom", "opposite_charge_of_the_moved_ions_e": 1, "cations'_mean_shift_against_the_anions_along_x_y_and_the_normal_A": {"in_the_crystal": [0.0, 0.0, -0.289], "in_the_film's_middle": [-0.004, -0.002, -0.321]}, "about_that_shift": "The film's is the crystal's, plus the mean change in each middle cation's offset from the centre of the 8 anions that are its nearest in the unstrained crystal.", "that_shift_in_the_middle_along_the_crystal's_as_percent_of_it": 111}, "levels_eV": {"the_top's_vacuum_over_the_bottom's": {"r²SCAN+rVV10": 1.24, "r²SCAN": 1.24, "PBEsol": 1.2, "LDA": 1.24, "HSE06": 1.21}, "about_the_edges": "Against the vacuum beside each face. The film's own edges are its last filled and first empty levels, wherever in the film they lie. The crystal's edges are those of the bulk, placed by the mean potential at the middle layers' cations, so they leave out surface states and confinement.", "the_film's_own_edges": {"r²SCAN+rVV10": {"top": {"ionisation_energy": 6.35, "electron_affinity": 2.77}, "bottom": {"ionisation_energy": 5.12, "electron_affinity": 1.54}, "gap": 3.58}, "one-shot HSE06": {"top": {"ionisation_energy": 7.14, "electron_affinity": 2.36}, "bottom": {"ionisation_energy": 5.91, "electron_affinity": 1.14}, "gap": 4.77}, "HSE06": {"top": {"ionisation_energy": 7.09, "electron_affinity": 2.39}, "bottom": {"ionisation_energy": 5.88, "electron_affinity": 1.18}, "gap": 4.7}}, "the_crystal's_edges": {"r²SCAN+rVV10": {"top": {"ionisation_energy": 6.76, "electron_affinity": 2.17}, "bottom": {"ionisation_energy": 5.53, "electron_affinity": 0.95}, "gap": 4.58}, "one-shot HSE06": {"top": {"ionisation_energy": 7.51, "electron_affinity": 1.68}, "bottom": {"ionisation_energy": 6.28, "electron_affinity": 0.45}, "gap": 5.83}, "HSE06": {"top": {"ionisation_energy": 7.44, "electron_affinity": 1.71}, "bottom": {"ionisation_energy": 6.22, "electron_affinity": 0.5}, "gap": 5.73}}}, "r²SCAN+rVV10_structure": {"about": "Coordinations are Hoppe's effective ones, with their weighted bond lengths. An anion's charge is Bader's, with its hydrogens'. A face's anions are those down to 1.2 Å under its outer layer of cations.", "space_group_within_0.05_A": "P1", "its_cut_leaves_two_like_faces": false, "the_crystal": {"coordination": 6.8, "bond_A": 2.139, "bader_charge_e": 2.67, "anions": ["4 O on 3 cations at 2.11 Å, -1.33 e", "4 O on 4 cations at 2.18 Å, -1.34 e"]}, "layers_of_cations_from_the_top": {"coordination": [5.7, 6.7, 6.8, 6.8, 6.8, 5.4], "bond_A": [2.1, 2.14, 2.141, 2.141, 2.143, 2.086], "bader_charge_e": [2.62, 2.67, 2.67, 2.67, 2.67, 2.61]}, "spacings_between_them_A": [2.498, 2.54, 2.514, 2.511, 2.418], "their_changes_from_the_crystal's_percent": [-1.3, 0.4, -0.7, -0.8, -4.4], "each_face's_anions_and_any_foreign_ones_inside": {"top": ["1 O on 2 cations at 2.01 Å, -1.24 e", "2 O on 3 cations at 2.17 Å, -1.35 e", "1 OH on 2 cations at 2.18 Å, -0.68 e"], "bottom": ["1 NH2 on 2 cations at 2.35 Å, -0.65 e", "2 O on 2 cations at 1.99 Å, -1.29 e", "2 O on 4 cations at 2.19 Å, -1.35 e"]}, "cell_A": [[5.038, 0.0, 0.0], [-0.002, 5.249, 0.0], [0.0, 0.0, 30.7]], "fractional_positions": {"H": "0.4556 0.8929 0.7723; 0.3003 0.3561 0.2404; 0.5440 0.1613 0.2277", "O": "0.5354 0.7818 0.7510; 0.4868 0.2707 0.7461; 0.9395 0.3635 0.6893; 0.0715 0.8691 0.6892; 0.5464 0.7352 0.6677; 0.4651 0.2353 0.6646; 0.0809 0.6260 0.6050; 0.9266 0.1254 0.6049; 0.5423 0.7640 0.5855; 0.4604 0.2604 0.5846; 0.9208 0.3692 0.5237; 0.0757 0.8723 0.5230; 0.4588 0.2320 0.5026; 0.5444 0.7371 0.5025; 0.0898 0.6178 0.4440; 0.9217 0.1195 0.4413; 0.4574 0.2542 0.4211; 0.5461 0.7604 0.4190; 0.8995 0.3914 0.3651; 0.0839 0.8787 0.3648; 0.4362 0.2443 0.3398; 0.5355 0.7446 0.3333; 0.8824 0.1049 0.2947; 0.0752 0.6321 0.2803", "Zr": "0.2990 0.5131 0.7089; 0.7390 0.4672 0.6253; 0.2697 0.5296 0.5432; 0.7362 0.4621 0.4615; 0.2674 0.5303 0.3810; 0.7465 0.4523 0.3004", "Hf": "0.7108 0.0383 0.7064; 0.2594 0.9601 0.6273; 0.7290 0.0301 0.5439; 0.2678 0.9640 0.4618; 0.7249 0.0352 0.3788; 0.2367 0.9672 0.3018", "N": "0.4436 0.2404 0.2531"}}, "notes_on_the_results": {"doubts": ["The bare film leaves this phase, so the energy of the change from it includes that, and is only rough. "]}, "run_times": ["a crystal's r²SCAN+rVV10 relaxation in VASP, with steps from PET-MAD, 2 runs (12 atoms): 219 to 255 s each on 16 vCPUs (AMD EPYC).", "a search of the faces with the learned potential PET-MAD, 5 runs (36 to 40 atoms): 232 to 459 s each on 16 vCPUs (AMD EPYC, Intel Xeon).", "a film's r²SCAN+rVV10 relaxation in VASP, with steps from PET-MAD, 13 runs (36 to 40 atoms): 595 to 4,136 s each on 16 vCPUs (AMD EPYC, Intel Xeon).", "relaxations with the learned potential PET-MAD, 5 runs (36 to 40 atoms): 26 to 91 s each on 8 vCPUs (AMD EPYC, Intel Xeon).", "a film's single points in VASP, in r²SCAN+rVV10, r²SCAN, PBEsol and the LDA, with Bader's charges by critic2, 2 runs (36 to 40 atoms): 469 to 561 s each on 16 vCPUs (Intel Xeon).", "a film's one-shot HSE06 single point in VASP, after one in r²SCAN+rVV10, 2 runs (36 to 40 atoms): 390 to 1,055 s each on 16 vCPUs (Intel Xeon).", "a film's HSE06 single point in VASP, after one in r²SCAN+rVV10, 2 runs (36 to 40 atoms): 2,094 to 2,382 s each on 32 vCPUs (AMD EPYC).", "a crystal's single points in VASP, in r²SCAN+rVV10, r²SCAN, PBEsol and the LDA, with Bader's charges by critic2 (12 atoms): 192 s on 8 vCPUs (AMD EPYC).", "a crystal's one-shot HSE06 single point in VASP, after one in r²SCAN+rVV10, 3 runs (12 atoms): 125 to 210 s each on 8 vCPUs (AMD EPYC).", "a crystal's HSE06 single point in VASP, after one in r²SCAN+rVV10 (12 atoms): 576 s on 16 vCPUs (Intel Xeon).", "a crystal's single points in VASP, in r²SCAN+rVV10, r²SCAN, PBEsol and the LDA, with Bader's charges by critic2, 2 runs (12 atoms): 215 to 322 s each on 16 vCPUs (AMD EPYC).", "a crystal's HSE06 single point in VASP, after one in r²SCAN+rVV10, 2 runs (12 atoms): 929 to 1,308 s each on 32 vCPUs (AMD EPYC).", "a molecule's r²SCAN+rVV10 relaxation in VASP, and its single points in the other functionals (4 atoms): 344 s on 16 vCPUs (Intel Xeon)."]}